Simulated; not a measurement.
{"material": "Au(111) on Al-ended V₂AlC(0001) (211 MAX structure)", "family": "metal films on ceramics with which they would react", "design": {"metal": "Au(111)", "substrate": "V2AlC(0001):Al"}, "interface": "Au(111) on Al-ended V₂AlC(0001) (211 MAX structure)", "metal_structure": "fcc", "model": "A clean film on a clean face, at 0 K. It is strained to a common cell with at least six of its atoms to a layer, and never to a smaller one or a multiple of that, even where the two lattices match, so it usually meets the face at many different sites. The work of adhesion is the work to part them, or twice the metal's surface energy if that is less. The contact angle follows from it by the Young–Dupré equation.", "method": "r²SCAN+rVV10 with PAW at 450 eV, in the DFT code. The learned potential PET-MAD searched for the face's reconstruction and the film's placing, and DFT relaxed the lowest that it found, with the ceramic's lower half held and the film's outer layers rigid. There is no dipole correction. Each material's crystal and surface energy, and an insulator's band edges, were calculated once beforehand, and aren't among this design's timed runs.", "check_against_measurements": {"summary": "This method failed its check. On 45 pairs that would react, changes in the work of adhesion were 1.3 J/m² from those of liquid drops, mostly read at second hand, where 0.45 was allowed and predicting none gives 0.94. Under half of the large changes had the right sign. The drops' works were divided by 0.78, for temperature. A real drop lies on the products of its reaction, while this film lies on the unreacted crystal. The angle was not scored, and the height and any barrier are unchecked.", "properties": {}}, "warnings": ["This face's ending names its highest atoms, or an ionic crystal's highest cation, which needn't make up its whole outer plane."], "work_of_adhesion_J_per_m2": 2.45, "work_to_part_J_per_m2": 3.07, "work_to_part_before_sides_relax_J_per_m2": 3.14, "work_to_part_by_PET_MAD_J_per_m2": 2.27, "given_back_as_sides_relax_J_per_m2": {"film": 0.05, "ceramic": 0.02}, "contact_angle_degrees": 0, "metal_surface_energy_J_per_m2": 1.22, "ceramic_surface_energy_mean_of_both_faces_J_per_m2": 2.72, "first_layer_above_highest_ceramic_atom_angstrom": 2.21, "first_layer_to_nearest_ceramic_atom": {"Au–Al": {"least_angstrom": 2.5, "mean_angstrom": 2.55, "film_atoms": 7, "film_atoms_near_the_least": 7, "near_means_within_angstrom": 0.35}, "Au–V": {"least_angstrom": 4.18, "mean_angstrom": 4.48, "film_atoms": 7, "film_atoms_near_the_least": 4, "near_means_within_angstrom": 0.35}, "Au–C": {"least_angstrom": 5.46, "mean_angstrom": 5.6, "film_atoms": 7, "film_atoms_near_the_least": 7, "near_means_within_angstrom": 0.35}}, "in_the_top_angstrom_of_a_cell_of_the_bare_face": "1 Al", "area_angstrom2": 50.3, "film_principal_strains": [-0.0067, -0.0067], "angle_as_laid_between_film_shortest_in_plane_bond_and_face_shortest_repeat_degrees": 21.8, "k_mesh": [4, 4, 1], "crystals": ["V₂AlC is indexed in P63/mmc, with a = 2.880 Å, c = 13.098 Å, as DFT relaxed it. It started from the Materials Project's entry mp-1025497, which PET-MAD relaxed first."], "structure_relaxed_by_PET_MAD": {"cell_angstrom": [[-7.2, 2.494, 0.0], [-5.76, -4.988, 0.0], [0.0, 0.0, 31.525]], "elements": ["Al", "Al", "Al", "Al", "Al", "Al", "Al", "V", "V", "V", "V", "V", "V", "V", "C", "C", "C", "C", "C", "C", "C", "V", "V", "V", "V", "V", "V", "V", "Al", "Al", "Al", "Al", "Al", "Al", "Al", "V", "V", "V", "V", "V", "V", "V", "C", "C", "C", "C", "C", "C", "C", "V", "V", "V", "V", "V", "V", "V", "Au", "Au", "Au", "Au", "Au", "Au", "Au", "Au", "Au", "Au", "Au", "Au", "Au", "Au", "Au", "Au", "Au", "Au", "Au", "Au", "Au", "Au", "Au", "Au", "Au", "Au", "Au", "Au"], "positions_angstrom": [[-4.301, 0.87, 16.387], [-8.623, -1.696, 16.421], [-7.158, -4.203, 16.407], [-5.751, -1.624, 16.411], [-11.526, -1.657, 16.46], [-2.937, -1.684, 16.395], [-7.223, 0.853, 16.407], [-8.627, -3.326, 14.297], [-7.201, -0.83, 14.281], [-5.757, -3.322, 14.301], [-4.325, -0.823, 14.293], [-10.08, -0.836, 14.299], [-1.446, -0.839, 14.295], [-5.759, 1.668, 14.297], [-10.078, -2.495, 13.166], [-8.644, -0.002, 13.159], [-7.198, -2.494, 13.159], [-5.763, 0.004, 13.158], [-4.32, -2.493, 13.166], [-2.881, 0.001, 13.161], [-0.003, 0.001, 13.167], [-4.321, 0.832, 12.031], [-8.643, -1.666, 12.028], [-7.199, -4.158, 12.031], [-5.759, -1.665, 12.028], [-11.521, -1.664, 12.032], [-2.882, -1.666, 12.031], [-7.202, 0.833, 12.029], [-8.64, -3.325, 9.853], [-7.2, -0.831, 9.853], [-5.76, -3.325, 9.853], [-4.32, -0.831, 9.853], [-10.08, -0.831, 9.853], [-1.44, -0.831, 9.853], [-5.76, 1.663, 9.853], [-4.322, 0.833, 7.694], [-8.642, -1.661, 7.694], [-7.202, -4.155, 7.694], [-5.762, -1.661, 7.694], [-11.522, -1.661, 7.694], [-2.882, -1.661, 7.694], [-7.202, 0.833, 7.694], [-10.082, -2.492, 6.545], [-8.642, 0.002, 6.545], [-7.202, -2.492, 6.545], [-5.762, 0.002, 6.545], [-4.322, -2.492, 6.545], [-2.882, 0.002, 6.545], [-5.762, -4.986, 6.545], [-8.642, -3.323, 5.5], [-7.202, -0.829, 5.5], [-5.762, -3.323, 5.5], [-4.322, -0.829, 5.5], [-10.082, -0.829, 5.5], [-1.442, -0.829, 5.5], [-5.762, 1.665, 5.5], [-12.62, -2.831, 18.623], [-15.23, -3.9, 18.802], [-17.907, -4.998, 18.679], [-20.674, -6.036, 18.771], [-17.55, -2.167, 18.822], [-12.987, -5.731, 18.465], [-15.702, -6.769, 18.653], [-10.96, -3.078, 21.19], [-13.605, -4.16, 21.162], [-16.296, -5.234, 21.196], [-18.966, -6.291, 21.178], [-15.883, -2.371, 21.245], [-18.575, -3.453, 21.178], [-14.035, -6.989, 21.156], [-9.3, -3.324, 23.657], [-11.974, -4.393, 23.657], [-14.648, -5.462, 23.657], [-17.322, -6.531, 23.657], [-14.237, -2.612, 23.657], [-16.911, -3.681, 23.657], [-19.585, -4.75, 23.657], [-12.591, -2.849, 26.025], [-15.265, -3.918, 26.025], [-17.94, -4.987, 26.025], [-20.614, -6.056, 26.025], [-17.528, -2.137, 26.025], [-13.002, -5.7, 26.025], [-15.677, -6.769, 26.025]]}, "structure_relaxed_by_DFT": {"cell_angstrom": [[-7.2, 2.494, 0.0], [-5.76, -4.988, 0.0], [0.0, 0.0, 31.525]], "elements": ["Al", "Al", "Al", "Al", "Al", "Al", "Al", "V", "V", "V", "V", "V", "V", "V", "C", "C", "C", "C", "C", "C", "C", "V", "V", "V", "V", "V", "V", "V", "Al", "Al", "Al", "Al", "Al", "Al", "Al", "V", "V", "V", "V", "V", "V", "V", "C", "C", "C", "C", "C", "C", "C", "V", "V", "V", "V", "V", "V", "V", "Au", "Au", "Au", "Au", "Au", "Au", "Au", "Au", "Au", "Au", "Au", "Au", "Au", "Au", "Au", "Au", "Au", "Au", "Au", "Au", "Au", "Au", "Au", "Au", "Au", "Au", "Au", "Au"], "positions_angstrom": [[-4.296, 0.871, 16.344], [-8.621, -1.7, 16.393], [-7.156, -4.211, 16.365], [-5.751, -1.627, 16.378], [-11.524, -1.653, 16.43], [-2.938, -1.682, 16.35], [-7.223, 0.85, 16.38], [-8.628, -3.328, 14.267], [-7.201, -0.83, 14.261], [-5.755, -3.323, 14.273], [-4.323, -0.825, 14.264], [-10.078, -0.839, 14.273], [-1.446, -0.839, 14.266], [-5.762, 1.666, 14.272], [-10.078, -2.498, 13.144], [-8.643, -0.003, 13.138], [-7.196, -2.494, 13.14], [-5.762, 0.003, 13.138], [-4.318, -2.494, 13.144], [-2.88, -0.001, 13.136], [-0.003, 0.0, 13.144], [-4.322, 0.832, 12.01], [-8.641, -1.666, 12.011], [-7.199, -4.157, 12.01], [-5.76, -1.664, 12.01], [-11.52, -1.664, 12.012], [-2.882, -1.666, 12.01], [-7.202, 0.832, 12.01], [-8.64, -3.325, 9.853], [-7.2, -0.831, 9.853], [-5.76, -3.325, 9.853], [-4.32, -0.831, 9.853], [-10.08, -0.831, 9.853], [-1.44, -0.831, 9.853], [-5.76, 1.663, 9.853], [-4.322, 0.833, 7.694], [-8.642, -1.661, 7.694], [-7.202, -4.155, 7.694], [-5.762, -1.661, 7.694], [-11.522, -1.661, 7.694], [-2.882, -1.661, 7.694], [-7.202, 0.833, 7.694], [-10.082, -2.492, 6.545], [-8.642, 0.002, 6.545], [-7.202, -2.492, 6.545], [-5.762, 0.002, 6.545], [-4.322, -2.492, 6.545], [-2.882, 0.002, 6.545], [-5.762, -4.986, 6.545], [-8.642, -3.323, 5.5], [-7.202, -0.829, 5.5], [-5.762, -3.323, 5.5], [-4.322, -0.829, 5.5], [-10.082, -0.829, 5.5], [-1.442, -0.829, 5.5], [-5.762, 1.665, 5.5], [-12.623, -2.819, 18.582], [-15.208, -3.906, 18.738], [-17.882, -5.001, 18.626], [-20.687, -6.034, 18.709], [-17.554, -2.188, 18.759], [-12.983, -5.74, 18.442], [-15.705, -6.791, 18.61], [-10.962, -3.075, 21.11], [-13.603, -4.157, 21.087], [-16.296, -5.229, 21.118], [-18.97, -6.287, 21.095], [-15.886, -2.369, 21.161], [-18.581, -3.455, 21.1], [-14.038, -6.985, 21.079], [-9.303, -3.324, 23.507], [-11.977, -4.393, 23.507], [-14.651, -5.462, 23.507], [-17.325, -6.531, 23.507], [-14.24, -2.612, 23.507], [-16.914, -3.68, 23.507], [-19.588, -4.749, 23.507], [-12.594, -2.849, 25.875], [-15.268, -3.918, 25.875], [-17.942, -4.987, 25.875], [-20.617, -6.056, 25.875], [-17.531, -2.136, 25.875], [-13.005, -5.7, 25.875], [-15.68, -6.768, 25.875]]}, "work_of_adhesion_is_capped": "The calculated work to part is larger than the metal's own work of cohesion, so the work of adhesion is the latter. The work to part is the interface's, and a margin of under about 0.1 J/m² doesn't settle which would break first.", "notes_on_the_results": {"warnings": ["By PET-MAD's energies of known phases, these two would react, by 0.05 eV an atom. This is their contact before any new phase has grown."]}, "run_times": ["search of a film's placings with PET-MAD (84 atoms): 27 s on 16 vCPUs (Intel Xeon).", "r²SCAN+rVV10 relaxation of a slab, 5 runs (28 to 84 atoms): 40 to 190 s each on 16 vCPUs (Intel Xeon)."]}